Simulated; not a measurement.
{"formula": "CaMg3Ta2N6", "space_group": "C2/m", "property": "band gap", "method": {"name": "HSE06, without phonons or spin–orbit coupling, but for the values that name the coupling", "program": "dft", "known_error": "In our tests on 150 semiconductors to which it gave 1 to 4 eV, HSE06 missed the measured gap by 0.3 eV on average, and was up to about 1 eV too narrow in ionic ones."}, "notes": ["The change that spin–orbit coupling makes to the gap is from HSE06 made self-consistent with it.", "Coordinates of k are in the reciprocal axes of the conventional cell."], "structure": {"cell": {"a": 14.153, "b": 3.116, "c": 6.251, "beta": 101.04}, "sites": [["Ca", "2a", 0, 0, 0], ["Mg", "2c", 0, 0, 0.5], ["Mg", "4i", 0.3265, 0, 0.1623], ["Ta", "4i", 0.342, 0, 0.663], ["N", "4i", 0.1722, 0, 0.1103], ["N", "4i", 0.1721, 0, 0.5753], ["N", "4i", 0.4805, 0, 0.7207]], "relaxed_in": "r²SCAN", "starting_structure": "a calculated one from the Alexandria database"}, "values": {"band_gap_eV": 1.78, "gap_type": "indirect", "valence_top_at": "Γ", "conduction_bottom_at": "zone-boundary point k = (1, 0, 0)", "least_direct_gap_eV": 1.98, "least_direct_gap_at": "Γ", "band_gap_with_spin_orbit_eV": 1.78, "least_direct_gap_with_spin_orbit_eV": 1.97}, "ground_state": {"method": "r²SCAN", "program": "dft", "energy_above_hull_meV_per_atom": 81, "band_gap_eV": 1.17, "band_gap_with_spin_orbit_eV": 1.17, "magnetic_order": "none"}, "run_times": {"this_property": ["HSE06 single point with band energies (12 atoms, 120 k-points, bands at 4 k-points): 30 s on 16 vCPUs (AMD EPYC).", "HSE06 single point (12 atoms, 36 k-points): 12 s on 16 vCPUs (AMD EPYC).", "HSE06+SOC single point (12 atoms, 36 k-points): 50 s on 16 vCPUs (AMD EPYC).", "Together these used 25 vCPU-minutes."]}}